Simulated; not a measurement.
{"formula": "Ba3Sn2P4", "space_group": "P2_1/c", "property": "electronic permittivity and Born charges", "method": {"name": "HSE06 perturbation theory, with the ions held, on the structure from r²SCAN+rVV10", "program": "dft", "known_error": "In our tests of HSE06 on 19 crystals without moments, the electronic permittivity was typically 2% from the measured one, and at worst 35% too low."}, "notes": ["The structure's stability wasn't tested in HSE06.", "The values leave out spin–orbit coupling."], "caution": "Some of these results are doubtful; see the notes after them.", "values": {"electronic_permittivity": null, "refractive_index": null, "principal_refractive_indices": null, "birefringence": null, "reflectance_below_the_gap": null, "electronic_polarisability_Å3_per_formula_unit": null, "electronic_permittivity_tensor": null, "born_charges_e": null}, "structure": {"cell": {"a": 7.906, "b": 19.331, "c": 7.878, "beta": 112.82}, "sites": [["Ba", "4e", 0.1813, 0.1955, 0.0515], ["Ba", "4e", 0.233, 0.0614, 0.5481], ["Ba", "4e", 0.2968, 0.688, 0.9302], ["Sn", "4e", 0.2276, 0.5055, 0.5542], ["Sn", "4e", 0.3542, 0.6203, 0.413], ["P", "4e", 0.0268, 0.5571, 0.7099], ["P", "4e", 0.0694, 0.6793, 0.1989], ["P", "4e", 0.4421, 0.1897, 0.8166], ["P", "4e", 0.4688, 0.072, 0.2811]], "relaxed_in": "r²SCAN+rVV10", "starting_structure": "a measured one from the Crystallography Open Database"}, "ground_state": {"method": "r²SCAN+rVV10", "program": "dft", "energy_above_hull_meV_per_atom": 0, "magnetic_order": "none"}, "notes_on_the_results": {"notes": ["Those differ slightly, which adds to the error of any difference between the runs, and can by itself fail a check.", "The numbers that follow are only as calculated, and are too unsure to count as results. The response to a field didn't converge with the k-points of our usual mesh, and no finer one was run.", "Electronic permittivity ε∞, with the ions held: 8.26 along b, and from 7.53 to 8.40 in the plane of a and c, with a mean of 8.06. Well below the gap and above the vibrations, the mean gives a refractive index of 2.840, and the birefringence is 0.153.", "Born charges in e, as means over directions, with their range over an element's sites: Ba +2.71 to +2.83, Sn +1.85 to +2.22, P −3.28 to −2.75.", "Where the gap without exact exchange is narrow or closed, as it is here, HSE06's electronic permittivity can be far off.", "The remaining notes are on the crystal's structure and ground state.", "At its size, the gap in r²SCAN+rVV10 is typically 20 to 40% too narrow, by our tests, and can be under half the real one."]}, "run_times": {"this_property": ["HSE06 single point (36 atoms, 8 k-points): 91 s on 16 vCPUs (Intel Xeon).", "HSE06 DFPT permittivity and Born charges with their ground state (36 atoms, 8 k-points): 6.3 h on 32 vCPUs (Intel Xeon).", "r²SCAN DFPT permittivity and Born charges with their ground state (36 atoms, 8 k-points): 4.6 min on 16 vCPUs (AMD EPYC).", "r²SCAN DFPT permittivity and Born charges with their ground state (36 atoms, 24 k-points, further k-points of its own for the field's response): 3.0 min on 16 vCPUs (AMD EPYC).", "Together these used 203 vCPU-hours."]}}